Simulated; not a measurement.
{"formula": "Zr2TiNb", "space_group": "Fm-3m", "property": "orbital make-up of the electronic states", "method": {"name": "r²SCAN, with Löwdin's projections of the states", "program": "our DFT code", "known_error": "In our tests on 61 crystals, our DFT code and VASP agreed within 0.05 eV on a centre and 1 point on a share nine times in ten, but another choice of orbitals often changes a share by 10 to 60% of itself, and typically moves a centre by 0.1 eV, or by 0.3 for an early metal's d and 0.7 for a metal's p."}, "notes": ["Our DFT code projects the states on free atoms' orbitals, made orthogonal by Löwdin's method, and our own script averages over energy, so counts and shares are approximate.", "A shell's centre is the mean energy of the middle 80% of its filled states, over all its element's atoms, and its marks are the means around their 10% and 90% points. Its count includes its share of the bonds, so a formally empty shell has one too.", "Energies are from the Fermi level, and states are counted down to −17 eV. A shell may have gaps between its marks, so its centre is a mean and needn't be a level. Weight in a distant band can pull a mark far out, and the centre too.", "Densities of states are of both spins, and are converged to about 5%, except beside narrow peaks and in dips. Those at the Fermi level are averaged over about 0.1 eV, so beside a steep edge they take in its tail.", "The rest of the states lies in shells that aren't named, such as most elements' outer s, or in no orbital, as between the atoms. Most metals' empty p shells aren't projected on, so their neighbours' counts and shares take in part of that weight.", "The remaining notes are on the crystal's structure and ground state.", "r²SCAN can give a metal moments that are too large, or that the real one lacks, and can choose the wrong order."], "values": {"filled_shells": {"Zr 4d": {"electrons_per_atom": 3.1, "centre_eV": -1.37, "lower_mark_eV": -2.7, "upper_mark_eV": -0.3}, "Ti 3d": {"electrons_per_atom": 2.8, "centre_eV": -1.0, "lower_mark_eV": -2.3, "upper_mark_eV": -0.2}, "Nb 4d": {"electrons_per_atom": 4.3, "centre_eV": -1.46, "lower_mark_eV": -2.6, "upper_mark_eV": -0.4}}, "states_at_the_fermi_level_per_eV_per_atom": 1.04, "mean_states_per_eV_per_atom_in_ranges_from_the_fermi_level": {"−1.5 to 0 eV": 1.43, "−0.3 to 0 eV": 1.37, "0 to 0.3 eV": 0.95, "0 to 1.5 eV": 1.02}, "shares_at_the_fermi_level_percent": {"Zr 4d": 42, "Nb 4d": 21, "Ti 3d": 19, "the rest": 18}, "states_at_the_fermi_level_per_eV_per_atom_of_its_element": {"Zr 4d": 0.86, "Ti 3d": 0.78, "Nb 4d": 0.89}}, "structure": {"cell": {"a": 6.936}, "sites": [["Zr", "8c", 0.25, 0.25, 0.25], ["Ti", "4a", 0, 0, 0], ["Nb", "4b", 0.5, 0.5, 0.5]], "relaxed_in": "r²SCAN", "starting_structure": "a calculated one from the Alexandria database"}, "ground_state": {"method": "r²SCAN", "program": "our DFT code", "energy_above_hull_meV_per_atom": 78, "magnetic_order": "ferrimagnetic"}, "notes_on_the_results": {"notes": ["Within 1.5 eV of the Fermi level the density of states, per eV and atom and averaged over about 0.1 eV, is highest (1.82) at −1.15 eV. It stays above half of that from −1.33 to +1.08 eV. Within 1.5 eV of the Fermi level it is lowest (0.68) at +1.45 eV."]}, "run_times": {"this_property": ["Our DFT code, r²SCAN single point with density of states (4 atoms, 9×9×9 k-mesh, 16×16×16 k-mesh for the density of states, spin-polarised): 43 s on 4 vCPUs (Intel Xeon)."]}}